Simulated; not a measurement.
{"formula": "RbKPtSe2", "space_group": "Imm2", "property": "Bader charges", "method": {"name": "r²SCAN+rVV10, with Bader's analysis of the density", "program": "our DFT code", "known_error": "In our tests on over 100 crystals, our DFT code's and VASP's mean charges of an element differed by 0.01 e in the median, and by about 0.3 e at most, in perchlorates, where our DFT code's match a calculation with all the electrons."}, "notes": ["A Bader charge is not an oxidation state: in a salt it's usually smaller, and in an alloy it also counts how the atoms share the space.", "Our own script averages the atoms' charges, and gives any maximum of the density on a bond between two like atoms of a non-metal or metalloid to those atoms.", "The values leave out spin–orbit coupling.", "The remaining notes are on the crystal's structure and ground state.", "The gap in r²SCAN+rVV10 is typically 20 to 30% too narrow, by our tests."], "structure": {"cell": {"a": 3.765, "b": 7.461, "c": 9.84}, "sites": [["Rb", "2a", 0, 0, 0], ["K", "2a", 0, 0, 0.3963], ["Pt", "2b", 0, 0.5, 0.1952], ["Se", "4d", 0, 0.2182, 0.6956]], "relaxed_in": "r²SCAN+rVV10", "starting_structure": "a calculated one from the Open Quantum Materials Database"}, "values": {"mean_charges_e": {"Rb": 0.77, "K": 0.8, "Pt": -0.16, "Se": -0.71}, "mean_basin_volumes_Å3": {"Rb": 26.4, "K": 21.8, "Pt": 25.8, "Se": 32.1}}, "ground_state": {"method": "r²SCAN+rVV10", "program": "our DFT code", "energy_above_hull_meV_per_atom": 6, "magnetic_order": "none"}, "run_times": {"this_property": ["Our DFT code, r²SCAN+rVV10 single point with Bader charges (5 atoms, 288 k-points): 22 s on 4 vCPUs (Intel Xeon)."]}}